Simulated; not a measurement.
{"material": "amorphous Hf₃₁Ti₂₈Al₂₃Y₁₈ oxide", "family": "amorphous high-κ oxides", "design": {"base": "Al", "second": "Hf", "second_percent": 31, "third": "Y", "third_percent": 18, "fourth": "Ti", "fourth_percent": 28, "nitrogen": 0}, "nominal_atomic_percent": {"Al": 8.23, "Hf": 11.09, "O": 64.22, "Ti": 10.02, "Y": 6.44}, "method": "One cell of this glass, which learned potentials quenched from the melt and DFT then relaxed. One cell's values scatter about the glass's. Springs kept the hot anions from pairing. So fast a quench leaves more disorder than a real glass has, and the composition may really crystallise or unmix. VASP then calculated the cells in r²SCAN+rVV10 at one k-point, without spin. A cell counts as relaxed if no force is over 0.15 eV/Å. A learned potential proposes how the ions follow a strain or a field, and directions in which it slides are pinned. That can leave one cell's modulus a fifth too high. The moduli are Voigt's averages, an upper bound. Neighbours are counted within 1.32 times the cation's usual distance to its three nearest anions, and their means are over the cations. The mean bond length averages each kind of bond's median. The formation energy is from the elements' crystals and molecules, whose runs had their own cutoff and k-meshes, with no correction. The electrons' responses are plain r²SCAN's. The spectrum is of independent electrons on a finer mesh, with the empty bands raised by HSE06's shift. Tauc's line is fitted where α is 30,000 to 200,000 per cm, and no gap is given where it ends well below the cells' lowest transitions. The index is at 633 nm, from ε∞ in a finite field, with that spectrum's dispersion.", "check_against_measurements": {"summary": "Against measurements on dense films and bulk glasses of oxides and oxynitrides, this method's mean error, and its root-mean-square error in a change, were: density 1% low and 5% (45 cases); Young's modulus 18% low and 21% (29 cases); index 1% high and 3% (34 cases); dielectric constant κ 3% low and 37% (76 cases); Tauc gap 13% low and 23% (31 cases, and 1 with no value). Over amorphous materials of all sorts, they were 1% high and 2% for 50 bond lengths, and 1% high and 13% for 53 coordination numbers. No formation energy or thermal conductivity was compared.", "properties": {"density": {"bar": "met", "least_change_taken_as_resolved": "12%"}, "Young's modulus": {"bar": "missed, with an error in a change of 21% (23% among films), against a bar of 11% and 64% for predicting no change", "least_change_taken_as_resolved": "26%"}, "refractive index": {"bar": "missed, with an error in a change of 4.1% among films, against a bar of 3.5% and 19% for predicting no change", "least_change_taken_as_resolved": "7%"}, "dielectric constant κ": {"bar": "missed, with an error in a change of 37% (45% among films), against a bar of 15% and 90% for predicting no change", "least_change_taken_as_resolved": "57%"}, "Tauc gap": {"bar": "missed, with an error in a change of 23%, against a bar of 9% and 39% for predicting no change", "least_change_taken_as_resolved": "26%"}, "mean bond length": {"bar": "missed, with an error in a change of 2.7% among films, against a bar of 2% and 22% for predicting no change", "least_change_taken_as_resolved": "4%"}, "mean coordination number": {"bar": "missed, with an error in a change of 13% (15% among films), against a bar of 10% and 69% for predicting no change", "least_change_taken_as_resolved": "17%"}}}, "atoms_in_the_cell": {"Al": 8, "Hf": 11, "O": 63, "Ti": 10, "Y": 6}, "density_g_per_cm3": 5.927, "youngs_modulus_gpa": 141.909, "mean_coordination": 5.829, "mean_bond_length_angstrom": 2.049, "formation_energy_ev_per_atom": -3.52, "static_dielectric_constant": 17.342, "refractive_index": 2.068, "tauc_gap_ev": 4.416, "bulk_modulus_gpa": 111.741, "shear_modulus_gpa": 55.074, "electronic_dielectric_constant": 4.123, "hse06_gap_between_levels_at_gamma_ev": 4.207, "failures": [], "structure_from_the_learned_potential": {"cubic_cell_side_angstrom": 10.575, "positions_angstrom": {"Al": [[4.932, 10.0, 2.918], [10.116, 4.22, 1.826], [4.56, 2.195, 4.668], [0.689, 5.942, 6.859], [6.087, 2.963, 7.279], [7.589, 10.371, 4.195], [2.087, 5.296, 1.594], [0.498, 10.091, 8.145]], "Hf": [[8.028, 6.967, 2.83], [8.473, 9.756, 0.029], [1.66, 3.505, 4.77], [2.198, 7.086, 4.729], [7.2, 5.402, 0.159], [7.784, 2.772, 4.243], [4.246, 3.724, 9.977], [9.322, 8.549, 6.002], [4.047, 5.383, 6.902], [6.367, 1.823, 1.58], [9.398, 1.873, 6.802]], "O": [[10.034, 7.08, 3.15], [5.054, 1.351, 3.186], [3.376, 1.268, 5.513], [9.515, 2.958, 3.15], [6.725, 3.394, 0.166], [3.341, 5.317, 8.792], [4.92, 7.482, 7.251], [1.271, 1.286, 1.182], [3.505, 4.209, 1.265], [1.533, 0.486, 9.181], [0.27, 4.72, 8.033], [0.702, 2.207, 6.181], [6.481, 3.546, 2.935], [0.593, 8.295, 5.502], [9.996, 2.191, 8.758], [5.188, 8.097, 9.791], [3.592, 3.484, 3.892], [5.272, 5.454, 10.151], [7.168, 8.234, 6.542], [1.821, 10.031, 6.962], [7.739, 1.056, 2.955], [0.86, 8.568, 1.121], [9.894, 10.541, 1.268], [3.557, 8.665, 5.377], [4.479, 8.214, 2.63], [7.096, 9.6, 9.101], [8.173, 1.0, 5.379], [2.86, 6.81, 0.697], [1.133, 4.181, 2.692], [7.634, 2.488, 7.99], [8.727, 3.612, 5.849], [5.996, 2.601, 5.559], [7.727, 1.095, 0.092], [7.505, 6.724, 9.073], [0.939, 5.356, 5.186], [4.575, 1.858, 0.438], [9.807, 2.896, 0.601], [5.973, 9.613, 4.379], [3.187, 10.368, 2.846], [10.153, 9.466, 9.519], [1.368, 1.797, 3.625], [6.635, 6.741, 4.352], [2.307, 6.688, 6.793], [0.713, 4.976, 0.416], [4.725, 2.569, 8.307], [4.265, 10.258, 7.92], [8.464, 8.386, 1.475], [4.282, 6.251, 5.047], [9.718, 10.293, 7.019], [9.641, 6.761, 6.889], [2.717, 6.202, 3.007], [8.506, 8.852, 4.166], [1.64, 8.532, 3.371], [2.674, 8.109, 8.855], [6.424, 6.373, 1.736], [10.425, 10.452, 3.627], [6.03, 4.754, 7.229], [8.688, 5.298, 1.751], [8.68, 4.491, 9.537], [5.935, 10.306, 1.429], [2.953, 9.714, 0.456], [2.223, 3.107, 9.474], [2.961, 3.819, 6.401]], "Ti": [[3.757, 6.898, 9.738], [5.588, 7.891, 5.347], [1.118, 10.28, 0.224], [10.356, 8.761, 2.58], [10.435, 1.371, 2.515], [6.487, 8.042, 8.384], [3.292, 8.872, 7.315], [2.842, 8.458, 1.911], [0.539, 3.765, 9.584], [8.457, 2.632, 9.835]], "Y": [[4.853, 10.301, 10.059], [4.865, 5.445, 3.021], [8.302, 5.148, 7.51], [2.749, 1.685, 7.561], [3.045, 2.078, 2.115], [1.88, 10.386, 4.692]]}}, "structure_relaxed_by_dft": {"cubic_cell_side_angstrom": 10.557, "positions_angstrom": {"Al": [[4.936, 9.975, 2.908], [10.097, 4.212, 1.819], [4.559, 2.185, 4.66], [0.684, 5.939, 6.856], [6.068, 2.938, 7.275], [7.581, 10.347, 4.185], [2.081, 5.278, 1.591], [0.492, 10.043, 8.127]], "Hf": [[8.02, 6.945, 2.838], [8.454, 9.736, 0.042], [1.66, 3.498, 4.756], [2.187, 7.065, 4.706], [7.191, 5.411, 0.161], [7.764, 2.761, 4.242], [4.255, 3.72, 9.965], [9.294, 8.535, 5.992], [4.032, 5.384, 6.895], [6.364, 1.832, 1.575], [9.38, 1.863, 6.797]], "O": [[10.037, 7.053, 3.16], [5.055, 1.336, 3.183], [3.371, 1.261, 5.5], [9.498, 2.955, 3.149], [6.705, 3.402, 0.16], [3.347, 5.309, 8.79], [4.908, 7.466, 7.229], [1.275, 1.292, 1.173], [3.495, 4.193, 1.251], [1.505, 0.497, 9.144], [0.285, 4.711, 8.023], [0.704, 2.203, 6.173], [6.467, 3.543, 2.919], [0.586, 8.287, 5.481], [9.98, 2.202, 8.746], [5.162, 8.105, 9.76], [3.591, 3.473, 3.887], [5.261, 5.46, 10.152], [7.153, 8.221, 6.524], [1.811, 10.004, 6.947], [7.728, 1.054, 2.95], [0.87, 8.58, 1.112], [9.863, 10.544, 1.248], [3.552, 8.649, 5.365], [4.459, 8.184, 2.642], [7.081, 9.6, 9.08], [8.162, 0.989, 5.37], [2.851, 6.802, 0.724], [1.128, 4.151, 2.685], [7.617, 2.469, 7.981], [8.709, 3.606, 5.845], [5.992, 2.592, 5.552], [7.698, 1.099, 0.084], [7.482, 6.73, 9.062], [0.936, 5.348, 5.186], [4.58, 1.856, 0.449], [9.796, 2.885, 0.602], [5.969, 9.588, 4.366], [3.187, 10.349, 2.819], [10.126, 9.435, 9.505], [1.369, 1.787, 3.623], [6.63, 6.711, 4.357], [2.303, 6.684, 6.78], [0.705, 4.978, 0.421], [4.724, 2.518, 8.316], [4.249, 10.219, 7.896], [8.483, 8.353, 1.473], [4.276, 6.245, 5.04], [9.701, 10.276, 7.01], [9.623, 6.753, 6.881], [2.702, 6.128, 3.029], [8.498, 8.826, 4.145], [1.649, 8.511, 3.353], [2.638, 8.079, 8.847], [6.422, 6.394, 1.732], [10.405, 10.429, 3.608], [6.003, 4.728, 7.235], [8.672, 5.287, 1.75], [8.662, 4.492, 9.523], [5.938, 10.27, 1.422], [2.964, 9.729, 0.415], [2.225, 3.101, 9.467], [2.965, 3.809, 6.394]], "Ti": [[3.739, 6.894, 9.742], [5.555, 7.874, 5.329], [1.116, 10.279, 0.21], [10.339, 8.74, 2.586], [10.418, 1.38, 2.495], [6.466, 8.042, 8.364], [3.267, 8.841, 7.307], [2.838, 8.501, 1.887], [0.542, 3.758, 9.572], [8.43, 2.634, 9.813]], "Y": [[4.897, 10.335, 10.006], [4.857, 5.447, 3.009], [8.279, 5.146, 7.494], [2.73, 1.684, 7.545], [3.047, 2.072, 2.113], [1.874, 10.36, 4.686]]}}, "run_times": ["melt and quench on the learned potential PET-MAD-S 1.6 (with VASP's single points, to correct its pressure), 6 runs (98 to 103 atoms): 5,067 to 11,330 s each on 4 vCPUs (AMD EPYC, Intel Xeon).", "r²SCAN+rVV10 relaxation in VASP, 6 runs (98 to 103 atoms): 380 to 2,079 s each on 16 vCPUs (AMD EPYC, Intel Xeon).", "r²SCAN response to a field in VASP, 4 runs (98 to 103 atoms): 1,486 to 2,116 s each on 16 vCPUs (AMD EPYC).", "r²SCAN+rVV10 force constants in VASP, 4 runs (98 to 103 atoms): 731 to 1,111 s each on 16 vCPUs (AMD EPYC, Intel Xeon).", "r²SCAN+rVV10 elastic constants in VASP, 6 runs (98 to 103 atoms): 1,258 to 2,578 s each on 16 vCPUs (AMD EPYC).", "HSE06 levels in VASP, 4 runs (98 to 103 atoms): 274 to 388 s each on 16 vCPUs (AMD EPYC).", "r²SCAN optical spectrum in VASP, 4 runs (98 to 103 atoms): 544 to 746 s each on 16 vCPUs (AMD EPYC, Intel Xeon)."]}